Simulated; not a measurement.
{"what": "the P 2p and O 1s XPS lines at a defect", "defect": "a dangling bond on Si, backed by three O", "passivant": "P in place of the Si", "place": "3.1 Å into the amorphous SiO₂ from interface 1, Si(001) under SiO₂", "stack": "SiO₂ on Si(001)", "series": ["XPS lines: one dangling bond's passivants (at H139, a dangling bond on Si, backed by three O) in a stack of SiO₂ on Si(001), by the passivant", "XPS lines: P in place of the Si on the dangling bonds in a stack of SiO₂ on Si(001)"], "model": "The clean cell has 258 atoms and is 12.2 × 12.2 Å in the plane. It repeats 18 Å of Si and 12 Å of amorphous SiO₂, with no vacuum. In the plane the Si has r²SCAN's lattice constant (a = 5.444 Å). The film is one small, fully bonded network of about 2.3 g/cm³, which stands in for the glass. The channel's atoms with one, two and three bonds to O number 2, 6 and 2 at interface 1, and 4, 5 and 2 at interface 2. The cell is one of 48 networks that were annealed by switching bonds under a model of springs, with six H atoms on chosen sorts of site. The learned potential PET-MAD relaxed the lowest, and r²SCAN chose among eight for a low energy, a clean gap, a small field in the channel and a usual density. The cell was aged until 47 anneals and pushes with PET-MAD proposed nothing that r²SCAN put 0.01 eV lower. r²SCAN then relaxed its atoms and its period. A real interface has many local structures, and this is only one.", "method": "XPS binding energies by ΔSCF in VASP 6.6.1, with plane waves to 420 eV and PAW potentials, in the screened hybrid HSE06, the meta-GGA r²SCAN and the GGA PBEsol, each self-consistent. A binding energy is the total energy with one core electron taken from one atom, less the ground state's, with the atoms held. The valence electrons relax about the hole. The hole is spherical and has no spin, and the other core electrons are frozen, so there are no multiplets, spin–orbit splittings, satellites or widths. The structures were relaxed beforehand in our DFT code's HSE06. The runs have the one k-point (¼, ¼, ¼). The electron leaves the cell, and the hole's periodic images are removed by this study's own solution of Komsa and Pasquarello's model, with the layers' calculated optical permittivities. That leaves a lone hole at its nearest interface, with the thick layer on each side going on for ever, and with any layer of under 8.5 Å between them as it is. No layer has free carriers. The defect has the lowest form that a search found near its site, from starts that were built by rule or proposed by learned potentials. It's named as it was built, and its bonds show what it became. Only a few of the added and near atoms have a hole. Most near ones were picked for a bond to an added atom or for the largest change of their potential in our DFT code, so they aren't typical. Each charge has the spin that a search for lower electronic states found in our DFT code, and keeps it with the hole. Of the charges that stayed at the defect, those given are up to three that HSE06 has lowest as the Fermi level crosses the gap of Si, with the one at its top, and the neutral one of a bare O vacancy. None under −4 was tried, and those over +4 only for some impurities and added protons. The defect's own images are removed by that model too, with static permittivities, and its cell is lined up with the clean stack at the far atoms. The PAW files are H, O, P_GW and Si_GW. VASP's warning from BRMIX comes once, as a charged cell's run starts from neutral atoms' densities, and is harmless there. Where mixing didn't settle, a run went on by direct minimisation, and any error from FEXCP is that first try's.", "known_errors": "Against measurements, this study's HSE06 values (r²SCAN's at metals) were off on average by 0.32 eV (28.4%) in 55 shifts of atoms at interfaces or defects (with the right sign in 50 of the 51 of 0.3 eV or more), 0.33 eV (12.1%) in 16 shifts between layers (with the right sign in 16 of the 16 of 0.3 eV or more) and 0.42 eV (42% of a typical shift of 1 eV) in 38 lines counted from another element's or from a metal's Fermi level. Our marks are 25% with nine right signs in ten for each of the first two groups, and 0.5 eV for the third. By those, the first misses. Without GeO₂'s values, whose miss led us to change Ge's PAW file, the first group was 0.29 eV (26.6%) off, and the first misses. 49 more measured values have no calculated one. A measured peak's assignment to a bonding is itself often inferred, and some were measured on another shell, as Ga's and Ge's 3d. Of the shifts in the first two groups, O's 12 were 0.50 eV (32.1%) off. As a test of the frozen core, HSE06's shifts between gas molecules were set against all-electron ΔSCF in PySCF: P 2p was, on average over 2 shifts, 0.44 eV (8%) too large; O 1s was, on average over 15 shifts, 0.02 eV (1%) off. In r²SCAN, a cell of twice the area moved six shifts in three clean stacks by up to 0.04 eV (4% of a shift of 1 eV), and a 4 × 4 mesh of k-points by up to 0.01. A shift between two layers includes this model's interface dipole. Its error can only be judged from the band offsets, which have the functional's own error too. In our DFT code's HSE06 its barrier for holes from Si into amorphous SiO₂, as a mean over its interfaces, is 0.74 eV (17%) under the median of 4 laboratories' measurements. Over this study's defects the size checks average 0.02, 0.03 and 0.07 eV at charges 0, ±1 and ±2 (about 9, 3 and 6% of the initial-state changes), though far-reaching forms have none. At ±3 and ±4, where few have one, the correction for the defect's images averages 0.4 eV (25%). No higher charge has one, so those are the least sure. ", "conventions": "A shift is positive where the binding energy is higher, and counts from a layer's mean line in the clean stack: O 1s from that of the amorphous SiO₂. A mean line is that of the layer's regular inner atoms, with their mean initial state and the mean screening of up to three of them. A shift's initial-state part is that of the core's Kohn–Sham level in the ground state, and its final-state part is the rest, which comes from how the hole is screened. Each binding energy is calculated as a difference from the same line in a gas, and put on an absolute scale by the measured P 2p₃/₂ at 136.87 eV in PH₃ (as given in Perry, J. Am. Chem. Soc., 97, 4899, 1975, on an old scale that is probably about 0.2 eV low) and O 1s at 539.9 eV in H₂O (as given in Huang, J. Chem. Theory Comput., 20, 7990, 2024). A shift uses no measured value. The valence edge of Si is its bulk's, at the layer's middle in the clean stack, in each functional's own bands, and a crystal's includes spin–orbit coupling. Its distance from this cell's last filled level is our DFT code's, with r²SCAN's for PBEsol. A measurement from the Fermi level is higher by that level's height over the edge. An IAO charge is an atom's charge in our DFT code's intrinsic atomic orbitals, in HSE06, without the hole. Atoms keep their numbers in the clean stack. A depth counts from the plane that divides two layers, which an interface's own atoms can lie on either side of. Both interfaces are Si(001) under SiO₂. Added atoms follow the last. A change is an atom's binding energy with the defect, less its own in the clean stack. Places in Å count from the defect's centre, with z across the layers.", "mean_lines_of_the_clean_stack": [{"line": "O 1s", "layer": "amorphous SiO₂", "inner_atoms": 42, "of_which_a_hole_counts_in_the_mean": 3, "shift_eV": "the zero", "O 1s binding energy from the valence edge of Si, eV": {"HSE06": 532.3, "r²SCAN": 532.63, "PBEsol": 532.79}, "standard_deviation_of_their_initial_state_shifts_in_PBEsol_eV": 0.1, "slope_of_the_layer's_initial_state_shifts_along_z_in_PBEsol_eV_per_nm": 0.11, "part of the line that is screening by the other layers, in the continuum model, eV": -0.22}], "the_same_atoms_in_the_clean_stack": [{"atom": "O177", "place": "4.3 Å into the amorphous SiO₂ from interface 1", "bonds_angstrom": {"Si157": 1.61, "Si138": 1.62}, "bond_angles_degrees": [138], "iao_charge": -0.93, "O 1s shift, eV": {"HSE06": -0.3, "r²SCAN": -0.3, "PBEsol": -0.3}, "parts_of_PBEsol's_shift_eV": {"initial_state": -0.17, "final_state": -0.13}}, {"atom": "O241", "place": "3.8 Å into the amorphous SiO₂ from interface 1", "bonds_angstrom": {"Si167": 1.606, "Si138": 1.616}, "bond_angles_degrees": [159], "iao_charge": -0.92, "O 1s shift, eV": {"HSE06": -0.16, "r²SCAN": -0.15, "PBEsol": -0.15}, "parts_of_PBEsol's_shift_eV": {"initial_state": -0.03, "final_state": -0.12}}], "with_the_defect": [{"charge": "0", "net_spin_moment_mu_B": 0, "Fermi levels at which our DFT code's HSE06 has it lowest of the charges that stayed at the defect, in eV over the valence edge of Si where that layer comes nearest, in a gap of 1.13 eV": [0.0, 1.13], "place": "3.1 Å into the amorphous SiO₂ from interface 1", "new_bonds_angstrom": {"O176–P259": 1.65, "O177–P259": 1.61, "O241–P259": 1.61}, "atoms_with_a_hole": [{"atom": "P259", "which": "added", "place": "3.1 Å into the amorphous SiO₂ from interface 1", "bonds_angstrom": {"O241": 1.612, "O177": 1.613, "O176": 1.653}, "bond_angles_degrees": [100, 100, 100], "iao_charge": 1.32, "P 2p₃/₂ binding energy from the valence edge of Si, eV": {"HSE06": 132.91, "r²SCAN": 133.05, "PBEsol": 132.99}}, {"atom": "O177", "which": "bonded to the added P", "place": "4.2 Å into the amorphous SiO₂ from interface 1", "bonds_angstrom": {"P259": 1.613, "Si157": 1.625}, "bond_angles_degrees": [143], "iao_charge": -0.88, "O 1s shift, eV": {"HSE06": -0.23, "r²SCAN": -0.22, "PBEsol": -0.22}, "parts_of_PBEsol's_shift_eV": {"initial_state": 0.18, "final_state": -0.4}, "change_eV": {"HSE06": 0.07, "r²SCAN": 0.08, "PBEsol": 0.08}, "parts_of_PBEsol's_change_eV": {"initial_state": 0.35, "final_state": -0.27}}, {"atom": "O241", "which": "bonded to the added P", "place": "3.8 Å into the amorphous SiO₂ from interface 1", "bonds_angstrom": {"P259": 1.612, "Si167": 1.614}, "bond_angles_degrees": [173], "iao_charge": -0.88, "O 1s shift, eV": {"HSE06": -0.15, "r²SCAN": -0.13, "PBEsol": -0.13}, "parts_of_PBEsol's_shift_eV": {"initial_state": 0.27, "final_state": -0.4}, "change_eV": {"HSE06": 0.01, "r²SCAN": 0.02, "PBEsol": 0.02}, "parts_of_PBEsol's_change_eV": {"initial_state": 0.3, "final_state": -0.28}}], "near_atoms_angstrom": {"P259": [0.0, 0.0, 0.0], "O241": [0.92, -1.11, 0.72], "O177": [0.03, 1.16, 1.12], "O176": [1.07, 0.62, -1.1], "Si148": [1.29, 2.09, -1.79], "Si157": [1.02, 1.94, 2.15], "Si167": [1.91, -2.07, 1.57], "O207": [-0.13, 2.91, -1.78], "H141": [-0.96, -3.36, 0.0], "O208": [2.55, 1.89, 1.6], "O140": [-1.6, -3.34, 0.71], "O247": [-2.56, 2.77, -0.6], "O232": [2.31, 2.93, -0.86], "O256": [-2.08, 1.54, -2.85], "Si166": [-1.74, 2.86, -2.0], "O182": [-0.99, -0.56, -3.73], "O258": [0.9, 1.25, 3.61]}, "PBEsol's initial-state changes of the near atoms' lines, with no hole, eV": {"O241 1s": 0.3, "O177 1s": 0.35, "O176 1s": 0.22, "Si148 2p": 0.07, "Si157 2p": 0.15, "Si167 2p": 0.14, "O207 1s": 0.02, "O208 1s": 0.03, "O140 1s": 0.01, "O247 1s": -0.02, "O232 1s": 0.01, "O256 1s": -0.02, "Si166 2p": 0.0, "O182 1s": -0.01, "O258 1s": 0.07}}], "agreement_of_the_functionals_on_the_changes": {"margin": 0.1, "all methods": {"on_each_atom's_sign": {"agree": 0, "disagree": 0, "too_close_to_tell": 2}, "on_each_pair's_order": {"agree": 0, "disagree": 0, "too_close_to_tell": 1}}, "r²SCAN against HSE06": {"on_each_atom's_sign": {"agree": 0, "disagree": 0, "too_close_to_tell": 2}, "on_each_pair's_order": {"agree": 0, "disagree": 0, "too_close_to_tell": 1}, "mean_difference": 0.01, "mean_absolute_difference_as_percent_of_the_mean_size": null, "mean_absolute_difference_in_changes_between_atoms_as_percent_of_their_mean_size": null}, "PBEsol against HSE06": {"on_each_atom's_sign": {"agree": 0, "disagree": 0, "too_close_to_tell": 2}, "on_each_pair's_order": {"agree": 0, "disagree": 0, "too_close_to_tell": 1}, "mean_difference": 0.01, "mean_absolute_difference_as_percent_of_the_mean_size": null, "mean_absolute_difference_in_changes_between_atoms_as_percent_of_their_mean_size": null}}, "median minutes for one hole on 32 CPUs, with each functional starting from the last one's orbitals": {"PBEsol": 4.5, "r²SCAN": 5.8, "HSE06": 21.2}, "run_times": ["single points of the ground state in VASP, in PBEsol, then r²SCAN, then HSE06, 2 runs (257 to 258 atoms): 2,171 to 2,290 s each on 32 vCPUs (Intel Xeon).", "single points with a core hole in VASP, in PBEsol, then r²SCAN, then HSE06, 8 runs (257 to 258 atoms): 1,548 to 2,900 s each on 32 vCPUs (AMD EPYC, Intel Xeon)."]}